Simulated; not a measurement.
{"formula": "Mg6NiCrO8", "space_group": "P4/mmm", "property": "band gap", "method": {"name": "HSE06, without phonons or spin–orbit coupling", "program": "dft", "known_error": "In our tests HSE06 left no gap in two magnets that are measured to have one of about 1 eV or more."}, "notes": ["The calculation keeps the crystal's symmetry, so it could miss a gap that needs orbitals or charges to order, or atoms to pair.", "The remaining notes are on the crystal's structure and ground state.", "r²SCAN+U can choose the wrong magnetic order, or give one to a crystal that really has none."], "caution": "The crystal's structure or ground state is in some doubt; see the notes after the results.", "structure": {"cell": {"a": 4.248, "c": 8.349}, "sites": [["Mg", "1a", 0, 0, 0], ["Mg", "1c", 0.5, 0.5, 0], ["Mg", "4i", 0, 0.5, 0.2523], ["Ni", "1b", 0, 0, 0.5], ["Cr", "1d", 0.5, 0.5, 0.5], ["O", "2e", 0, 0.5, 0.5], ["O", "2f", 0, 0.5, 0], ["O", "2g", 0, 0, 0.246], ["O", "2h", 0.5, 0.5, 0.2528]], "relaxed_in": "r²SCAN+U (U = 2.4 eV on Ni and 1 eV on Cr)", "starting_structure": "a calculated one from the Alexandria database"}, "values": {"band_gap_eV": 0.0, "sizes_of_the_largest_moments_within_atomic_spheres_μB": {"Cr": 3.04, "Ni": 1.56, "O": 0.1}}, "ground_state": {"method": "r²SCAN+U", "program": "dft", "energy_above_hull_meV_per_atom": 117, "band_gap_eV": 0.0, "magnetic_order": "ferromagnetic", "kind_of_order_is_decided_in_this_method": false}, "notes_on_the_results": {"notes": ["Neither spin has a gap at the Fermi level in HSE06.", "The remaining notes are on the crystal's structure and ground state.", "The lowest calculated mixture of competing phases rests on the fitted energy of Ni, with which that metal's compounds are usually off by 0.1 eV for each of its atoms, and seldom by over 0.3. Alloys and other metal-rich compounds of Ni are left out in r²SCAN+U, and one of them might lower the mixture.", "The magnetic order is undecided, since the lowest states are too close to rank with confidence.", "The ground state's Fermi level lies about 1.5 eV above a gap of about 0.4 eV, with 1 electron between them for every 16 atoms.", "The crystal comes out as a metal with its U, which suits insulators: a U favours moments, and an order of charges or orbitals that would open a gap can be missed."]}, "run_times": {"this_property": ["HSE06 single point with band energies, 2 runs (16 atoms, 120 k-points, bands at 5 k-points, spin-polarised): 52 to 56 s each on 16 vCPUs (AMD EPYC).", "PBEsol+U single point, 2 runs (16 atoms, 18 k-points, spin-polarised): 7 s each on 4 vCPUs (AMD EPYC).", "PBEsol+U search for the lowest filling of the orbitals (16 atoms, 18 k-points, spin-polarised, light settings): 32 s on 4 vCPUs (AMD EPYC).", "Together these used 32 vCPU-minutes."]}}